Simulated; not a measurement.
{"step": "Mo((CH3)3CN)2Cl2* → Mo((CH3)3CN)2Cl* + Cl*", "covered_by": "C2H5*, 6 in the cell, or 3.4 a nm²", "face": "Mo(110)", "about": "Part of a network of reactions for the thermal atomic layer deposition of Mo on itself. The slab was cut from the crystal at rev-vdW-DF2's lattice (a = 3.149 Å), and is 6.7 Å thick, with its lowest 50% of atoms held. In rev-vdW-DF2's tests of this slab with Cl, CO and an adatom, a finer k-mesh than the energies' moved an energy of adsorption by up to 0.03 eV (1.5%), a wider cell (where the site was the same) by 0.02 eV (0.8%), and more held layers by 0.02 eV (0.9%), where the percentages are of those energies' mean size. ", "method": "Plane-wave PAW DFT in our DFT code. rev-vdW-DF2 made the structures and vibrations, from starts that learned potentials proposed, and r²SCAN+rVV10, optB88-vdW and RPBE are single points on those structures. optB88-vdW is close kin to rev-vdW-DF2, so their agreement shows little. RPBE has no dispersion, so it binds large fragments too weakly, to the slab and to each other. A star marks what is adsorbed. Energies are electronic, with no zero-point energy unless they say so. PET-MAD ran with D3 dispersion. The slab is Mo100, with its lowest 50 atoms held, in a cell of 1.75 nm² by 25 Å, with a dipole correction. Its k-mesh is 2×2 shifted for structures and 3×3 for energies, which are extrapolated from a Gaussian smearing of 0.2 eV. Each energy had a search for lower electronic states. rev-vdW-DF2's also tested for a magnet, and the other methods have spin only where it found one. In a bond or a structure the slab's atoms are marked (s) and the layer's (l), and z is from the slab's highest atom under the layer alone. Atoms count as bonded within 1.22 times the sum of their covalent radii plus 0.1 Å, and hollows of different stacking aren't told apart. Wavenumbers are with the slab held still, so by the reduced mass the stretch of a bond to one of its atoms is too low, by up to about half where that atom is much the lighter. The layer is held still too, so the stretch of a heavy atom's bond to one of its light atoms can be several times too low. The layer's copies are spectators, and whatever the equation names is added to them. Every structure has that same count, which stay whole on the slab but are arranged anew, and its energy is taken against the layer alone, as its own search arranged it, which needn't be the lowest way. What is added can squeeze the spectators into the rest of a small cell, which can cost more than on a wide face at this coverage. Only a metal atom that is added, bare or in a complex, may bond to spectators, and not if one of its ligands is their like. Any other bond to one counts as another species, and so as another step. Whether such a layer would form, or last at a process's temperature, isn't tested here. Each reactant and product is at its lowest found, in a cell of its own with the whole layer. But Mo((CH3)3CN)2Cl2* was sought by landing the free molecule, so a lower form may lie behind a barrier. A path may pass through such a form, and the values still count from the given one.", "the_layer_alone_in_rev-vdW-DF2": {"copies_by_their_bonds": {"C to 1 Mo; C to 3 Mo; H to 1 Mo": 3, "C to 1 Mo; C to 3 Mo; H to 1 Mo (×2)": 2, "C to 1 Mo; C to 3 Mo; H to 1 Mo (×3)": 1}}, "search": "The learned potential PET-MAD began 18 scans and 40 guesses with the bonds half made, tried tops in 80 further arrangements of the spectators, and refined the lowest. DFT tried 4 of its lowest paths, and a lower one may exist. Moves between sites, of the spectators too, are taken to be faster than the step.", "known_errors": ["Against 15 barriers of small molecules on Ru, Rh, Ir and NiAl, derived from measurements (three are those of functionals that match molecular beams, one of them RPBE), the mean absolute error was 0.41 eV (46% of the mean size) in rev-vdW-DF2, 0.50 (55%) in r²SCAN+rVV10, 0.35 (39%) in optB88-vdW and 0.16 (18%) in RPBE. On average rev-vdW-DF2 put the 7 from the gas 0.56 eV (77%) too low, the 5 splittings on the surface 0.29 eV (31%) too low and the 3 recombinations 0.28 eV (22%) too high. In rev-vdW-DF2, 29 differences between them of over 0.2 eV (0.87 on average) were 58% off, and 86% had the right sign. So rev-vdW-DF2 missed our pass mark (0.2 eV and 25%, with differences under 50% off and 85% right in sign). RPBE met it. Trends between faces are barely tested. No measured case had a halogen, a precursor or a large ligand, or was on Mo or a silicide.", "In all 26 whole reactions that were checked against tabulated enthalpies (of metal halides, carbonyls and RuO₄), all four methods put the way from the gaseous precursor to the film too far uphill, by a mean 1.6 to 1.9 eV a molecule (47% to 57% of the mean size). Their spread doesn't show this error, and how it's shared among the steps is unknown.", "That check is of clean faces. Among spectators only two values were checked, water's binding among O on Ru and CO's barrier to burning among O on Rh (with 0.44 of a layer, against the measured 0.5), and the mean absolute error was 0.18 eV (20% of the mean size) in rev-vdW-DF2, 0.33 (37%) in r²SCAN+rVV10, 0.18 (21%) in optB88-vdW and 0.27 (30%) in RPBE. These are too few for a pass.", "A lower arrangement may exist. A fragment that is no step's reactant has seldom had such a start.", "Of 161 random states and tops on covered faces, a search twice as long from another seed found one lower by over 0.1 eV for 29 (18%), by 1.12 eV at most, and only a higher one for 25. It found one for 1 of the 2 that had none.", "In 14 random cases with no spin in the narrower cells, VASP's r²SCAN+rVV10 gave the saddles' heights over their two ends within 0.008 eV of this program's on average (1.0% of their mean size), and 0.04 eV at worst."], "outcome": "The top is a saddle that was converged on DFT's forces, with a negative curvature along its mode. DFT relaxations from its two sides gave the structures before and after it. Those could stop at 0.05 eV/Å, so either may be a shelf and no true minimum.", "top_above_the_reactants_eV": {"covered": {"rev-vdW-DF2": 0.09, "r²SCAN+rVV10": 0.06, "optB88-vdW": 0.08, "RPBE": 0.03, "range": "0.06 eV, of values near zero (0.03 eV without RPBE)"}, "clean": {"rev-vdW-DF2": 0.11, "r²SCAN+rVV10": 0.06, "optB88-vdW": 0.23, "RPBE": 0.56}}, "top_above_the_free_molecule_eV": {"covered": {"rev-vdW-DF2": -3.9, "r²SCAN+rVV10": -4.45, "optB88-vdW": -4.18, "RPBE": -0.05, "range": "4.40 eV, 140% of their mean size (0.55 eV without RPBE)", "signs": "agree"}, "clean": {"rev-vdW-DF2": -5.42, "r²SCAN+rVV10": -6.06, "optB88-vdW": -5.31, "RPBE": -1.76}}, "rise_of_the_top_from_the_clean_face_eV": {"rev-vdW-DF2": 1.52, "r²SCAN+rVV10": 1.61, "optB88-vdW": 1.13, "RPBE": 1.71, "range": "0.58 eV, 39% of their mean size (0.48 eV without RPBE)", "signs": "agree"}, "entrance": "PET-MAD pressed the molecule through the layer onto the slab and lifted it off in several ways, and DFT relaxed only the highest point of the lowest one or two, with the height of its centre held and springs that keep its bonds from stretching far, which can raise it. A point whose layer then moved by over 0.8 Å is passed over, so the easiest way in may be lower. It lay 4.0 Å from the slab, and at -0.46 eV against the free molecule in rev-vdW-DF2. So no clear barrier over the gas was seen, but the potential may hide one further in.", "rates": {"about": "By transition-state theory, at kT/h over the highest in free energy of the top and the two sides, with no tunnelling, diffusion or count of equivalent paths. Where two fragments meet, a constant is per site, and is to be multiplied by both coverages. The adsorbate's atoms vibrate harmonically on a rigid slab, with imaginary modes and those under 50 cm⁻¹ raised to that, which understates the entropy of what is loosely bound. They leave out the layer's own vibrations and the entropy of its arrangements. The products apart have no energy here, so no rise to them is counted.", "°C": [200, 300, 400], "forward": {"rev-vdW-DF2_zero_point_change_to_the_top_eV": 0.01, "rev-vdW-DF2_prefactor_over_the_top_at_300_°C_per_s": "2.2e+12", "log10_rate_constant_per_s": {"rev-vdW-DF2": [11.2, 11.4, 11.6], "r²SCAN+rVV10": [11.6, 11.7, 11.8], "optB88-vdW": [11.3, 11.5, 11.6], "RPBE": [11.9, 12.0, 12.0], "range": [0.7, 0.6, 0.4], "range_without_RPBE": [0.4, 0.3, 0.2]}}, "from_the_gas": {"about": "Of an ideal gas that is trapped at every collision, and then either leaves or takes this step, on 15 sites a nm². It assumes a free way to where the path begins, which may be a ready hole in the layer, so the real chance may be orders of magnitude lower.", "collisions_per_site_and_s_at_10_Pa": [4600.0, 4200.0, 3900.0], "log10_chance_per_collision_if_the_way_in_is_free": {"rev-vdW-DF2": [0.0, 0.0, 0.0], "r²SCAN+rVV10": [0.0, 0.0, 0.0], "optB88-vdW": [0.0, 0.0, 0.0], "RPBE": [-8.6, -8.7, -8.6], "range": [8.6, 8.7, 8.6], "range_without_RPBE": [0.0, 0.0, 0.0]}}}, "in_rev-vdW-DF2": {"apart": {"Mo((CH3)3CN)2Cl2*": "Mo to 3 Mo; N to 1 Mo (×2); Cl to 2 Mo (×2)"}, "along_the_path": {"before": {"eV_against_the_top_on_the_structures_mesh": -0.03, "parting_Mo1–Cl31_Å": 2.84, "bonded": "Mo to 3 Mo; N to 1 Mo (×2); Cl to 2 Mo (×2)"}, "top": {"eV_against_the_top_on_the_structures_mesh": 0.0, "parting_Mo1–Cl31_Å": 3.81, "bonded": "Mo to 3 Mo; N to 1 Mo (×2); Cl to 2 Mo (×2)"}, "after": {"eV_against_the_top_on_the_structures_mesh": 0.0, "parting_Mo1–Cl31_Å": 4.0, "bonded": "Mo to 3 Mo; N to 1 Mo (×2); Cl to 2 Mo; Cl to 3 Mo"}}, "at_the_top": {"bonds_to_the_slab_Å": {"Mo1–Mo(s)": [2.57, 2.66, 2.68], "N15–Mo(s)": [2.01], "N29–Mo(s)": [2.04], "Cl30–Mo(s)": [2.72, 2.77], "Cl31–Mo(s)": [2.52, 2.59]}, "own_bonds_Å": {"C2–C6": 1.53, "C6–C7": 1.54, "C6–C11": 1.53, "Mo1–N15": 1.95, "C6–N15": 1.47, "C16–C20": 1.53, "C20–C21": 1.54, "C20–C25": 1.54, "Mo1–N29": 1.93, "C20–N29": 1.48, "Mo1–Cl30": 2.49}, "bader_charge_e": -1.91, "bader_charges_e": {"Mo1": 1.05, "C2": 0.02, "C6": 0.37, "C7": 0.01, "C11": -0.0, "N15": -1.15, "C16": 0.02, "C20": 0.36, "C21": 0.02, "C25": 0.01, "N29": -1.13, "Cl30": -0.63, "Cl31": -0.64}, "work_function_eV": {"the_layer_alone": 3.22, "with_it": 3.1}, "wavenumbers_cm-1": "52 73 78 86 94 108 114 119 130 132 146 160 173 185 193 209 218 228 236 253 256 275 289 294 309 314 351 372 382 397 410 483 493 500 514 615 647 774 789 885 889 892 904 922 935 936 974 991 999 1008 1019 1149 1156 1191 1194 1199 1205 1288 1331 1333 1335 1353 1364 1403 1410 1413 1415 1423 1427 1432 1434 1440 1445 1451 1455 2752 2871 2911 2931 2934 2939 2944 2962 2972 2995 2997 3003 3008 3016 3030 3034 3035 3043", "to_the_nearest_spectators_Å": ["H18–H(l) 1.92", "H18–H(l) 2.06", "H13–H(l) 2.07"], "structure_Å": "Mo1 0.00 0.00 2.09; C2 -3.69 -0.64 3.58; H3 -4.32 -0.56 2.66; H4 -4.31 -1.06 4.39; H5 -3.39 0.38 3.87; C6 -2.47 -1.50 3.29; C7 -1.58 -1.58 4.55; H8 -2.12 -2.08 5.37; H9 -0.66 -2.15 4.34; H10 -1.31 -0.57 4.89; C11 -2.93 -2.92 2.94; H12 -3.45 -3.39 3.79; H13 -2.08 -3.54 2.64; H14 -3.67 -2.85 2.10; N15 -1.71 -0.92 2.17; C16 1.03 3.77 3.76; H17 1.12 4.10 4.81; H18 0.54 4.58 3.19; H19 2.04 3.62 3.36; C20 0.22 2.47 3.69; C21 -1.20 2.72 4.22; H22 -1.76 1.78 4.25; H23 -1.16 3.13 5.25; H24 -1.74 3.43 3.58; C25 0.94 1.45 4.61; H26 0.45 0.46 4.58; H27 0.91 1.79 5.65; H28 1.99 1.32 4.30; N29 0.15 1.91 2.32; Cl30 2.36 -0.77 2.27; Cl31 0.52 -3.77 1.97; Mo(s) -1.68 -0.79 0.16; Mo(s) 0.19 1.94 0.28; Mo(s) 1.09 -0.68 -0.14; Mo(s) 3.72 -0.71 -0.13; Mo(s) -0.80 -3.26 -0.12; Mo(s) 1.99 -3.35 -0.11; H(l) -0.99 4.70 2.04; H(l) 2.00 5.08 1.83; H(l) -2.66 -5.49 3.01"}}, "notes": ["On the clean face, the Mo–Cl distance is already 3.14 Å in the minimum before the saddle, which is past what counts as a bond. "], "doubts": ["Some of these results are doubtful; see the notes after them."], "notes_on_the_results": {"doubts": ["On PET-MAD 7 of 56 starts of Mo((CH3)3CN)2Cl2* broke up, so it may split where it reaches the slab, as most of those starts put it in a ready hole in the layer. Its state is only the lowest that stayed whole.", "In rev-vdW-DF2 1 of 5 starts of Mo((CH3)3CN)2Cl2* on the clean face didn't stay as they were. The lowest of those became Mo((CH3)3CN)2Cl* + Cl*, 0.01 eV below the given state, which may be short-lived.", "On PET-MAD 58 of 112 starts of Mo((CH3)3CN)2Cl2* on the clean face broke up, so it may split as it lands. Its state is only the lowest that stayed whole.", "On a rigid slab the saddle has no imaginary mode, so its lowest one is left out of the rates."]}, "run_times": ["a search for a fragment's layers with the learned potential PET-MAD (233 atoms): 8,988 s on 16 vCPUs (AMD EPYC).", "anneals by molecular dynamics, and relaxations with a learned potential, and not DFT (142 atoms): 58 s on one shared H100.", "relaxations with a learned potential, and not DFT (142 atoms): 1 s on one shared H100.", "rev-vdW-DF2 relaxation of a slab in our DFT code, 4 runs (142 atoms): 191 to 238 s each on 16 vCPUs (AMD EPYC).", "rev-vdW-DF2 single point on a slab in our DFT code, with a search for lower electronic states, 2 runs (142 atoms): 86 to 806 s each on 16 vCPUs (AMD EPYC, Intel Xeon).", "a search for a fragment's poses with the learned potential PET-MAD (131 atoms): 2,173 s on 16 vCPUs (AMD EPYC).", "a search for a step's saddles with the learned potential PET-MAD, 2 runs (131 to 173 atoms): 1,099 to 2,488 s each on 16 vCPUs (AMD EPYC, Intel Xeon).", "a search for a fragment's poses among spectators with the learned potential PET-MAD (173 atoms): 2,877 s on 16 vCPUs (Intel Xeon).", "rev-vdW-DF2 search for a saddle and its ends in our DFT code, with the learned potential PET-MAD choosing the steps (173 atoms): 4,389 s on 16 vCPUs (Intel Xeon).", "r²SCAN+rVV10 single point on a slab in our DFT code, with a search for lower electronic states, 2 runs (142 to 173 atoms): 317 to 381 s each on 16 vCPUs (AMD EPYC).", "optB88-vdW single point on a slab in our DFT code, with a search for lower electronic states, 2 runs (142 to 173 atoms): 124 to 129 s each on 16 vCPUs (AMD EPYC).", "RPBE single point on a slab in our DFT code, with a search for lower electronic states, 2 runs (142 to 173 atoms): 85 to 142 s each on 16 vCPUs (AMD EPYC, Intel Xeon).", "a run of our DFT code that needed more memory (173 atoms): 551 s on 16 vCPUs (Intel Xeon).", "rev-vdW-DF2 single point on a slab in our DFT code, with a search for lower electronic states (173 atoms): 355 s on 32 vCPUs (AMD EPYC).", "rev-vdW-DF2 force constants of an adsorbate by finite differences in our DFT code, 6 runs (173 atoms): 1,303 to 2,486 s each on 16 vCPUs (AMD EPYC, Intel Xeon)."]}